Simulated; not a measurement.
{"formula": "TaRuAs", "space_group": "F-43m", "property": "point defect", "of": {"defect": "O on As's site"}, "method": {"name": "HSE06 supercell at one k-point, with the atoms held where r²SCAN left them after a search in PBEsol, and corrected for its size", "program": "VASP 6.6.1, with our DFT code for the band gap and the permittivities, and pydefect 0.10.1 for the correction"}, "notes": ["Only the nearest neighbours are listed, so longer bonds may be left out."], "caution": "Some of these results are doubtful; see the notes after them.", "values": {"host_band_gap_eV": 1.33, "stable_charges": null, "transition_levels": [{"charges": "0/-1", "above_valence_band_eV": null, "below_conduction_band_eV": null}, {"charges": "-1/-2", "above_valence_band_eV": null, "below_conduction_band_eV": null}, {"charges": "-2/-3", "above_valence_band_eV": 1.12, "below_conduction_band_eV": 0.21}]}, "structure": {"cell": {"a": 5.934}, "sites": [["Ta", "4a", 0, 0, 0], ["Ru", "4c", 0.25, 0.25, 0.25], ["As", "4b", 0.5, 0.5, 0.5]], "relaxed_in": "r²SCAN", "starting_structure": "a calculated one from the Alexandria database"}, "ground_state": {"method": "r²SCAN", "program": "our DFT code", "energy_above_hull_meV_per_atom": 0, "magnetic_order": "none"}, "notes_on_the_results": {"notes": ["Charges from +1 to −3 were calculated, in a supercell of 48 atoms whose images lie 10.3 Å apart. There, at one mean-value k-point, away from Γ, VASP relaxed 22 defect structures with PBEsol, and then, with r²SCAN, the best at each charge that the defect held. A relaxation stops, often at its first step in the second functional, once it is predicted to gain under 4 meV more in the first or 8 meV in the second, and that gain is counted. One that runs out of steps may have up to 50 meV left. The size correction (after Kumagai and Oba) uses a static permittivity of 29.", "VASP then ran HSE06 on five of the defect's structures and on the perfect cell, with the atoms held. Those are the states that were stable in r²SCAN or might become so, and the hybrid hasn't tested any other charge. The valence-band top is the perfect cell's highest level, moved by r²SCAN's step from its k-point to the true top, and the gap of 1.3 eV is HSE06's by our DFT code. These values leave out spin–orbit coupling, which narrows the ground state's gap by 0.02 eV.", "The study in r²SCAN has these doubts. At a charge of −1 the search missed a lower structure, that of the next charge, so its energy and levels aren't settled. That charge may be the lowest in mid-gap, so the energy there isn't settled. By a count of its electrons it could be a donor, but no run at a positive charge gave a state that is counted. r²SCAN's valence band lies above HSE06's, and may cover a donor level. So any level near that band may be wrong, and a positive charge may be stable. The hybrid ran only on its structures, so a level beside a charge of −1 isn't settled here either.", "A carrier that is widely spread in r²SCAN isn't shown to be localised in the hybrid. In so small a cell its exchange with itself and the size correction then make its level too deep, so that isn't settled. In our tests such acceptors came out 0.15 to 0.35 eV deeper than measured.", "As the Fermi level rises through the gap, the defect's charge seems to go from 0 to −1, then −2, then −3. (0/−1) isn't settled, and came out 0.69 eV above the valence-band top and 0.64 eV below the conduction-band bottom. (−1/−2) isn't settled, and came out 0.88 eV above the valence-band top and 0.44 eV below the conduction-band bottom. (−2/−3) lies 1.12 eV above the valence-band top and 0.21 eV below the conduction-band bottom. No positive state was found to be stable in the gap (though +1 misses by under 0.01 eV).", "Counting from the valence-band top, the study from r²SCAN's energies, in the same gap, has (0/−1) at 0.38 eV; (−1/−2) at 0.95 eV; (−2/−3) at 1.12 eV. Not all of that study's levels are settled.", "At a charge of 0, with one unpaired electron and 62% of the atoms' spin on four Ta, one O and one Ru, it has 3 Ta at 2.12 to 2.93 Å and 2 Ru at 2.15 to 2.70 Å, where As had 4 Ru at 2.57 Å and 6 Ta at 2.97 Å (of which 3 Ta are now 3.65 to 4.07 Å away and 2 Ru are now 2.79 to 3.88 Å away), and lies 1.4 Å off the site. At a charge of −1, it has 3 Ta at 2.33 to 2.43 Å and 3 Ru at 2.45 to 2.54 Å, where As had 4 Ru at 2.57 Å and 6 Ta at 2.97 Å (of which 3 Ta are now 3.86 to 3.90 Å away and 1 Ru is now 3.85 Å away), and lies 1.3 Å off the site. At a charge of −2, with one unpaired electron and 47% of the atoms' spin on three Ta, it has 3 Ta at 2.06 to 2.96 Å and 1 Ru at 2.11 Å, where As had 4 Ru at 2.57 Å and 6 Ta at 2.97 Å (of which 3 Ta are now 3.68 to 4.20 Å away and 3 Ru are now 2.87 to 4.02 Å away), and lies 1.5 Å off the site. At a charge of −3, it has 3 Ta at 2.04 to 2.92 Å and 1 Ru at 2.12 Å, where As had 4 Ru at 2.57 Å and 6 Ta at 2.97 Å (of which 3 Ta are now 3.69 to 4.21 Å away and 3 Ru are now 2.89 to 4.05 Å away), and lies 1.6 Å off the site.", "This method has missed carriers that trap themselves on low-spin Co in its oxides, so it may miss one on Ru here, and a level near a band edge may in truth be deeper. That near the conduction-band bottom, and at so high a charge, (−2/−3) may not lie in the gap at all, given the error of the correction for the cell's size.", "The remaining notes are on the crystal's structure and ground state.", "At its size, the gap in r²SCAN is typically 20 to 40% too narrow, by our tests, and can be under half the real one."], "on_the_method": {"known_error": "Twenty donors' levels were 0.13 eV from measured ones on average, but the eight deeper than 0.1 eV were 0.3 off and the worst 1.2."}}, "run_times": {"this_property": ["Our DFT code, r²SCAN single point (3 atoms, 6×6×6 k-mesh): 5 s on 4 vCPUs (Intel Xeon).", "Our DFT code, HSE06 single point with band energies (3 atoms, 7×7×7 k-mesh, bands at 4 k-points): 38 s on 16 vCPUs (AMD EPYC).", "Our DFT code, r²SCAN single point with band energies (3 atoms, 7×7×7 k-mesh, bands at 4 k-points): 4 s on 4 vCPUs (AMD EPYC).", "Our DFT code, r²SCAN DFPT Γ-point phonons, permittivity and Born charges with their ground state (3 atoms, 432 k-points, further k-points of its own for the field's response): 23 s on 4 vCPUs (AMD EPYC).", "pydefect, finite-size charge corrections, 28 runs: 2 to 3 s each on 4 vCPUs, summing to 71 s.", "Its runs, timed or not, include those on the perfect crystal, and the semilocal search for the defect's structures."]}}